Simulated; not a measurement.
{"formula": "Sn3(P2O7)2", "space_group": "P-1", "property": "electric field gradients and quadrupole couplings", "method": {"name": "r²SCAN+rVV10", "program": "dft", "known_error": "In our tests on 74 crystals, 83 quadrupole couplings of various elements lay typically 10% from the measured ones, and within 25% four times in five, though small ones can be far off."}, "notes": ["The gradients are for atoms at rest. Vzz is the tensor's principal value of largest size. A coupling is the size of eQVzz/h, for the isotope's tabulated quadrupole moment Q (Stone, IAEA, INDC(NDS)-0833, 2021). A site's number counts its element's sites in the structure's order.", "Spin–orbit coupling is left out, which can move the gradients at and beside Sn. In our tests it moved some heavy elements' by next to nothing, and Bi's in Bi₂Se₃ by over half.", "The remaining notes are on the crystal's structure and ground state.", "The gap in r²SCAN+rVV10 is typically 20 to 30% too narrow, by our tests."], "caution": "The crystal's structure or ground state is in some doubt; see the notes after the results.", "values": {"sites": {"Sn1": {"Vzz_1e21_V_per_m2": 7.99, "asymmetry": 0.6}, "Sn2": {"Vzz_1e21_V_per_m2": -22.7, "asymmetry": 0.5}, "P1": {"Vzz_1e21_V_per_m2": 6.51, "asymmetry": 0.24}, "P2": {"Vzz_1e21_V_per_m2": 5.82, "asymmetry": 0.39}, "O1": {"Vzz_1e21_V_per_m2": 9.07, "asymmetry": 0.72, "Vzz_axis": "towards a neighbouring P", "isotope": "17O", "quadrupole_coupling_size_MHz": 5.61, "highest_NQR_line_MHz": 1.56}, "O2": {"Vzz_1e21_V_per_m2": 11.7, "asymmetry": 0.43, "Vzz_axis": "at 15° to its shortest bond (to P)", "isotope": "17O", "quadrupole_coupling_size_MHz": 7.27, "highest_NQR_line_MHz": 2.11}, "O3": {"Vzz_1e21_V_per_m2": 11.7, "asymmetry": 0.38, "Vzz_axis": "at 14° to its shortest bond (to P)", "isotope": "17O", "quadrupole_coupling_size_MHz": 7.23, "highest_NQR_line_MHz": 2.11}, "O4": {"Vzz_1e21_V_per_m2": 10.7, "asymmetry": 0.1, "Vzz_axis": "towards a neighbouring P", "isotope": "17O", "quadrupole_coupling_size_MHz": 6.59, "highest_NQR_line_MHz": 1.97}, "O5": {"Vzz_1e21_V_per_m2": 15.8, "asymmetry": 0.04, "Vzz_axis": "towards a neighbouring P", "isotope": "17O", "quadrupole_coupling_size_MHz": 9.79, "highest_NQR_line_MHz": 2.94}, "O6": {"Vzz_1e21_V_per_m2": 12.7, "asymmetry": 0.13, "Vzz_axis": "towards a neighbouring P", "isotope": "17O", "quadrupole_coupling_size_MHz": 7.88, "highest_NQR_line_MHz": 2.36}, "O7": {"Vzz_1e21_V_per_m2": 8.87, "asymmetry": 0.66, "Vzz_axis": "at 15° to its shortest bond (to P)", "isotope": "17O", "quadrupole_coupling_size_MHz": 5.49, "highest_NQR_line_MHz": 1.54}}}, "structure": {"cell": {"a": 5.483, "b": 6.984, "c": 9.005, "alpha": 90.8, "beta": 83.34, "gamma": 68.28}, "sites": [["Sn", "1a", 0, 0, 0], ["Sn", "2i", 0.1545, 0.6077, 0.3292], ["P", "2i", 0.2354, 0.6446, 0.7178], ["P", "2i", 0.3462, 0.3079, 0.9602], ["O", "2i", 0.0742, 0.5802, 0.6139], ["O", "2i", 0.0682, 0.852, 0.7987], ["O", "2i", 0.1938, 0.1801, 0.9073], ["O", "2i", 0.2343, 0.4181, 0.1101], ["O", "2i", 0.3218, 0.4731, 0.8357], ["O", "2i", 0.3558, 0.8135, 0.0604], ["O", "2i", 0.4908, 0.6437, 0.6332]], "relaxed_in": "r²SCAN+rVV10", "starting_structure": "a calculated one from the Alexandria database"}, "ground_state": {"method": "r²SCAN+rVV10", "program": "dft", "energy_above_hull_meV_per_atom": 47, "magnetic_order": "none"}, "notes_on_the_results": {"notes": ["By Löwdin's projections, O2's p orbital along the axis of Vzz holds 1.51 electrons, and the two across it 1.80 each on average; O5's p orbital along the axis of Vzz holds 1.48 electrons, and the two across it 1.84 each on average; O6's p orbital along the axis of Vzz holds 1.51 electrons, and the two across it 1.82 each on average. These counts move charge from anions to cations, so they compare only between sites with like neighbours, and to about 0.03 electron. In our tests such counts followed large changes of a gradient, but not always those of about 10%.", "The remaining notes are on the crystal's structure and ground state.", "Another structure of this formula, one from the Materials Project in space group P2_1/c, lies 15 meV per atom below the crystal."]}, "run_times": {"this_property": ["r²SCAN+rVV10 single point with electric field gradients (21 atoms, 140 k-points): 16 s on 16 vCPUs (AMD EPYC).", "r²SCAN+rVV10 single point (21 atoms, 140 k-points): 22 s on 16 vCPUs (AMD EPYC).", "Together these used 10 vCPU-minutes."]}}